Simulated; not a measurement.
{"material": "amorphous SiO₂/largely crystalline HfO₂ with an oxide layer of 50% Nb and 50% Tl", "family": "dipole layers between amorphous silica and largely crystalline hafnia", "design": {"dopant": "Nb", "codopant": "Tl", "share": 50}, "added_cations_1e14_per_cm2": {"Nb": 3.63, "Tl": 3.63}, "method": "Learned potentials made this structure. NEP89 quenched the two films, and PET-MAD relaxed them, and then, with every mass set to 25 u, melted the middle of the stack at 5000 K, held it at 3200 K for 4.5 ps, cooled it to 1400 K in 9 ps and then to 100 K, and relaxed it. r²SCAN at 500 eV (PAW, Γ point, dipole correction) then relaxed it for up to 12 steps, towards 0.12 eV/Å. Atoms tagged 0 stayed where the potentials put them, and those tagged 2 moved as one body. The undoped stacks' and crystalline oxides' values were calculated beforehand in the DFT code, with the same PAW files. A threshold shift is the vacuum step of a blank, which is the same stack with a layer of HfO₂, less this stack's.", "check_against_measurements": "This method missed its check: for six elements, differences between mean shifts were 0.32 V off, where 0.25 was allowed and predicting no change gives 0.44. That supports a large change's direction, and not its size. The other quantities are unchecked. No measured shift was compared for Nb. No measured shift was compared for Tl.", "limits": "There is no silicon channel, gate metal or fixed charge, and the layer was put at the interface by hand. The potentials have no explicit long-range electrostatics. PET-MAD's energies favour large dipoles more than r²SCAN's do, so it probably exaggerates differences between layers. The slab's free faces can set its gap. The melt's height is fixed by an assumed volume for each oxide, which the added thickness mostly repeats.", "note": "This is one small glass. Its step scatters from glass to glass by 0.6 to 1.2 V, depending on the layer, so only the mean of many is a prediction. A state's shares are as the DFT code divides it among the atoms, and another division would give other shares.", "zero_of_the_shifts": "The blank only adds HfO₂ to HfO₂, which should shift nothing, yet its vacuum step lies 0.26 ± 0.05 V from that of the stack with no layer, for an unknown cause. So the zero of these shifts is unsure by about that much, and those from the blank were mostly more negative than the measured ones.", "threshold_shift_of_all_cells_V": {"mean": -0.577, "standard_error": 0.077, "cells": 125, "mean_from_the_stack_with_no_layer": -0.313}, "r2SCAN": {"vacuum_step_hafnia_less_silica_eV": -0.755, "slab_gap_eV": 3.481, "highest_filled_state_shares": {"O": 0.65, "Si": 0.03, "Hf": 0.01, "Nb": 0.01, "Tl": 0.3}, "lowest_empty_state_shares": {"O": 0.35, "Si": 0.01, "Hf": 0.06, "Nb": 0.56, "Tl": 0.02}, "threshold_shift_V": -0.252, "largest_force_left_eV_per_angstrom": 0.113, "dopants": {"Nb": {"effective_coordination_number": 4.8, "oxygen_bond_angstrom": 1.924, "share_of_its_oxygens_on_Si": 0.24, "share_of_its_oxygens_on_Hf": 0.76}, "Tl": {"effective_coordination_number": 4.35, "oxygen_bond_angstrom": 2.75, "share_of_its_oxygens_on_Si": 0.31, "share_of_its_oxygens_on_Hf": 0.69}}, "Si_O_Si_bridges": 45, "oxygens_on_one_Si": 6, "O_O_bonds": 0}, "structure_from_the_learned_potentials": {"cell_angstrom": [10.5, 10.5, 29.0], "elements": "O Si O Si O O O O O O Si O Si O O O O Si O Si O O O Si O O Si O O O O Si Si Si O O Si O Si O O O O O O O Si Si Si O Si O Si Si O Si O O O O Si O Si Si O O O O O O Si O O Hf O O Hf Hf Hf Hf O Hf O O Hf O Hf Hf Hf Hf O Hf O O O Hf O O Hf Hf O O O O O O O O O O O Hf Hf O O O O O Hf O Hf Hf O Hf Hf O O O Hf O O O O O O O Hf O O O O O O O Nb O O O Tl O Tl O Nb O Tl O O O O Nb Tl O Nb O", "tags": "01110011101001001010010001100110000011100011000111010000011110111111101121121222211212222111122112211222212212121121222121121112222112111112121111111111111111111111", "positions_angstrom": [[3.092, 1.121, 7.379], [0.306, 8.429, 11.169], [5.409, 6.194, 9.318], [5.789, 7.623, 10.025], [2.183, 6.984, 5.587], [3.866, 6.94, 7.628], [1.538, 1.946, 9.553], [10.082, 8.133, 9.73], [3.371, 0.064, 11.484], [9.058, 6.115, 8.297], [3.019, 9.363, 10.427], [5.565, 9.463, 7.22], [1.804, 0.98, 8.344], [0.385, 5.713, 10.176], [3.583, 2.873, 5.565], [0.832, 9.074, 6.226], [8.47, 0.453, 12.358], [8.568, 6.41, 6.786], [2.303, 10.057, 9.13], [7.041, 9.083, 7.782], [3.903, 4.361, 7.862], [7.078, 2.572, 12.574], [1.005, 6.893, 7.899], [4.42, 4.039, 6.347], [9.868, 6.897, 5.897], [6.733, 6.986, 11.224], [4.556, 0.661, 12.432], [9.535, 0.22, 5.218], [8.294, 2.97, 7.847], [0.224, 1.876, 12.067], [4.416, 8.47, 10.29], [8.001, 0.454, 5.751], [0.483, 0.132, 5.953], [3.167, 1.306, 5.774], [6.786, 10.088, 5.013], [8.024, 4.979, 6.164], [1.751, 5.316, 10.973], [7.622, 4.514, 10.073], [5.687, 3.366, 12.818], [7.524, 7.674, 7.028], [7.779, 2.079, 5.572], [0.487, 0.898, 7.399], [6.833, 8.677, 9.322], [9.864, 3.204, 9.979], [7.997, 10.326, 7.28], [5.934, 3.531, 6.554], [3.774, 6.914, 5.984], [8.339, 3.17, 9.477], [0.677, 2.636, 10.717], [10.442, 0.049, 14.088], [7.532, 3.424, 6.496], [5.745, 4.681, 11.876], [3.947, 5.738, 8.735], [5.308, 9.598, 5.623], [4.627, 8.132, 5.272], [0.841, 7.464, 6.375], [4.285, 0.281, 5.206], [4.657, 0.019, 13.879], [5.967, 0.4, 11.581], [0.148, 9.988, 11.451], [10.09, 0.476, 12.571], [4.343, 5.45, 5.52], [10.365, 6.713, 9.027], [7.137, 5.388, 11.371], [7.668, 1.825, 10.123], [1.516, 5.827, 12.502], [1.73, 3.736, 11.195], [2.982, 5.713, 10.018], [5.815, 5.287, 16.779], [1.712, 0.873, 5.141], [7.313, 1.296, 11.608], [4.461, 2.335, 12.558], [3.683, 3.206, 21.981], [3.754, 6.835, 19.9], [0.981, 1.523, 16.374], [8.884, 8.452, 23.935], [1.189, 8.486, 18.43], [10.181, 3.201, 23.563], [2.269, 8.453, 22.462], [4.933, 3.201, 23.565], [6.404, 10.201, 22.173], [3.861, 10.189, 19.791], [8.331, 5.344, 12.511], [8.933, 6.7, 21.977], [8.969, 10.167, 19.806], [8.883, 1.454, 23.935], [10.18, 6.7, 23.563], [10.182, 10.2, 23.564], [7.518, 1.451, 22.46], [10.349, 3.276, 15.956], [2.367, 10.194, 18.359], [3.818, 3.233, 19.854], [2.56, 1.471, 20.253], [8.933, 10.2, 21.978], [3.635, 8.454, 23.939], [9.311, 7.289, 16.435], [7.681, 3.062, 18.496], [3.634, 4.958, 23.939], [2.268, 4.954, 22.464], [9.031, 6.759, 19.816], [4.993, 0.354, 18.122], [0.825, 4.951, 23.985], [3.634, 1.454, 23.938], [8.884, 4.953, 23.936], [1.156, 6.703, 22.174], [0.611, 8.481, 16.475], [8.934, 3.202, 21.977], [6.077, 8.45, 23.983], [7.766, 1.447, 20.399], [6.406, 3.201, 22.174], [10.377, 3.185, 18.134], [4.932, 10.2, 23.564], [1.213, 4.941, 18.524], [1.107, 4.735, 16.487], [6.076, 1.451, 23.986], [10.37, 4.034, 14.033], [1.155, 3.202, 22.176], [1.155, 10.203, 22.175], [7.519, 4.951, 22.46], [7.753, 4.986, 20.315], [2.268, 1.453, 22.464], [6.595, 4.81, 18.611], [10.29, 1.437, 20.033], [7.518, 8.452, 22.46], [1.203, 1.462, 18.557], [2.524, 4.939, 20.293], [2.474, 8.491, 20.334], [3.683, 10.202, 21.98], [4.932, 6.7, 23.563], [6.404, 6.701, 22.173], [3.684, 6.704, 21.979], [7.559, 0.021, 18.387], [10.288, 10.374, 18.049], [0.826, 8.452, 23.987], [10.273, 8.506, 19.844], [10.264, 4.955, 19.981], [9.184, 3.178, 19.872], [2.428, 3.2, 18.402], [8.959, 1.525, 15.892], [0.826, 1.451, 23.987], [8.662, 9.143, 16.08], [6.076, 4.95, 23.985], [4.88, 8.413, 19.487], [2.452, 6.75, 18.319], [9.981, 0.059, 16.006], [7.848, 8.434, 20.337], [5.78, 3.954, 14.327], [1.939, 8.266, 11.017], [6.041, 8.729, 17.25], [7.579, 6.735, 15.153], [2.42, 6.619, 15.382], [10.38, 6.68, 18.122], [10.159, 5.727, 13.179], [5.0, 5.219, 19.721], [3.878, 1.517, 15.743], [7.887, 6.487, 18.093], [8.491, 4.273, 16.082], [5.269, 3.086, 18.4], [10.207, 6.574, 14.795], [6.368, 1.469, 18.904], [6.781, 8.97, 13.689], [5.113, 1.419, 20.348], [6.973, 5.032, 15.403], [10.085, 7.528, 12.276]]}, "structure_after_r2SCAN": {"cell_angstrom": [10.5, 10.5, 29.0], "elements": "O Si O Si O O O O O O Si O Si O O O O Si O Si O O O Si O O Si O O O O Si Si Si O O Si O Si O O O O O O O Si Si Si O Si O Si Si O Si O O O O Si O Si Si O O O O O O Si O O Hf O O Hf Hf Hf Hf O Hf O O Hf O Hf Hf Hf Hf O Hf O O O Hf O O Hf Hf O O O O O O O O O O O Hf Hf O O O O O Hf O Hf Hf O Hf Hf O O O Hf O O O O O O O Hf O O O O O O O Nb O O O Tl O Tl O Nb O Tl O O O O Nb Tl O Nb O", "tags": "01110011101001001010010001100110000011100011000111010000011110111111101121121222211212222111122112211222212212121121222121121112222112111112121111111111111111111111", "positions_angstrom": [[3.092, 1.121, 7.379], [0.256, 8.546, 11.096], [5.406, 6.222, 9.306], [5.751, 7.665, 10.012], [2.183, 6.984, 5.587], [3.866, 6.94, 7.628], [1.56, 1.976, 9.54], [10.074, 8.218, 9.642], [3.318, 0.133, 11.426], [9.058, 6.115, 8.297], [2.989, 9.404, 10.409], [5.565, 9.463, 7.22], [1.804, 0.98, 8.344], [0.35, 5.79, 10.191], [3.583, 2.873, 5.565], [0.832, 9.074, 6.226], [8.412, 0.575, 12.312], [8.568, 6.41, 6.786], [2.271, 10.054, 9.097], [7.041, 9.083, 7.782], [3.903, 4.361, 7.862], [6.965, 2.661, 12.615], [1.005, 6.893, 7.899], [4.42, 4.039, 6.347], [9.868, 6.897, 5.897], [6.669, 7.053, 11.227], [4.464, 0.788, 12.382], [9.535, 0.22, 5.218], [8.294, 2.97, 7.847], [0.197, 1.98, 12.027], [4.38, 8.51, 10.275], [8.001, 0.454, 5.751], [0.483, 0.132, 5.953], [3.167, 1.306, 5.774], [6.786, 10.088, 5.013], [8.024, 4.979, 6.164], [1.719, 5.403, 10.987], [7.649, 4.608, 10.042], [5.569, 3.48, 12.758], [7.524, 7.674, 7.028], [7.779, 2.079, 5.572], [0.487, 0.898, 7.399], [6.817, 8.701, 9.321], [9.881, 3.262, 9.908], [7.997, 10.326, 7.28], [5.934, 3.531, 6.554], [3.774, 6.914, 5.984], [8.34, 3.243, 9.466], [0.684, 2.706, 10.672], [10.34, 0.232, 14.062], [7.532, 3.424, 6.496], [5.682, 4.727, 11.734], [3.947, 5.738, 8.735], [5.308, 9.598, 5.623], [4.627, 8.132, 5.272], [0.841, 7.464, 6.375], [4.285, 0.281, 5.206], [4.506, 0.195, 13.85], [5.89, 0.521, 11.558], [0.089, 10.096, 11.411], [10.028, 0.598, 12.525], [4.343, 5.45, 5.52], [10.349, 6.758, 9.015], [7.089, 5.458, 11.325], [7.615, 1.951, 10.141], [1.443, 5.932, 12.497], [1.717, 3.818, 11.165], [2.96, 5.767, 10.008], [5.535, 5.605, 16.595], [1.712, 0.873, 5.141], [7.233, 1.42, 11.614], [4.349, 2.456, 12.448], [3.277, 3.676, 21.894], [3.372, 7.302, 19.82], [0.69, 1.892, 16.349], [8.478, 8.922, 23.848], [0.815, 8.928, 18.382], [9.775, 3.671, 23.477], [1.863, 8.924, 22.376], [4.527, 3.672, 23.478], [5.998, 10.672, 22.086], [3.49, 10.645, 19.709], [8.227, 5.446, 12.51], [8.527, 7.171, 21.891], [8.577, 10.613, 19.719], [8.478, 1.924, 23.848], [9.774, 7.171, 23.476], [9.776, 10.671, 23.477], [7.112, 1.922, 22.373], [10.08, 3.618, 15.916], [2.003, 10.632, 18.283], [3.438, 3.702, 19.772], [2.174, 1.924, 20.177], [8.527, 10.67, 21.891], [3.229, 8.925, 23.852], [9.032, 7.64, 16.312], [7.308, 3.524, 18.396], [3.228, 5.428, 23.853], [1.862, 5.425, 22.377], [8.628, 7.212, 19.725], [4.61, 0.812, 18.043], [0.419, 5.422, 23.899], [3.228, 1.925, 23.851], [8.478, 5.423, 23.849], [0.75, 7.174, 22.088], [0.294, 8.876, 16.393], [8.528, 3.672, 21.89], [5.671, 8.921, 23.897], [7.36, 1.909, 20.309], [6.0, 3.671, 22.088], [10.02, 3.596, 18.083], [4.526, 10.671, 23.478], [0.836, 5.389, 18.469], [0.764, 5.148, 16.452], [5.67, 1.921, 23.899], [10.278, 4.242, 13.996], [0.749, 3.672, 22.089], [0.749, 10.674, 22.088], [7.113, 5.422, 22.373], [7.344, 5.449, 20.22], [1.862, 1.923, 22.377], [6.214, 5.266, 18.497], [9.888, 1.87, 19.962], [7.112, 8.922, 22.374], [0.836, 1.894, 18.516], [2.135, 5.403, 20.214], [2.071, 8.946, 20.245], [3.277, 10.673, 21.893], [4.526, 7.171, 23.477], [5.998, 7.171, 22.086], [3.278, 7.175, 21.893], [7.195, 0.513, 18.275], [9.929, 10.771, 17.982], [0.42, 8.922, 23.901], [9.875, 8.946, 19.772], [9.863, 5.399, 19.903], [8.792, 3.624, 19.788], [2.061, 3.638, 18.339], [8.722, 1.856, 15.694], [0.42, 1.921, 23.901], [8.357, 9.492, 15.969], [5.67, 5.421, 23.899], [4.495, 8.878, 19.423], [2.088, 7.196, 18.234], [9.715, 0.38, 15.93], [7.444, 8.898, 20.232], [5.564, 4.157, 14.225], [1.886, 8.344, 11.006], [5.72, 9.159, 17.164], [7.355, 7.035, 15.025], [2.192, 6.99, 15.401], [10.018, 7.119, 18.063], [10.048, 5.916, 13.145], [4.604, 5.696, 19.58], [3.532, 1.744, 15.62], [7.523, 6.922, 17.98], [8.224, 4.606, 15.987], [4.89, 3.541, 18.331], [9.997, 6.849, 14.716], [5.985, 1.932, 18.823], [6.646, 9.146, 13.603], [4.732, 1.877, 20.277], [6.726, 5.33, 15.256], [9.996, 7.651, 12.177]]}, "run_times": ["melt and quench of 2 cells with the learned potential PET-MAD, 64 runs (164 atoms): 2,164 to 11,485 s each on 4 vCPUs (AMD EPYC, Intel Xeon).", "r²SCAN relaxation, 126 runs (164 atoms): 118 to 1,470 s each on 16 vCPUs (AMD EPYC, Intel Xeon).", "HSE06 single point, 4 runs (164 atoms): 446 to 1,003 s each on 16 vCPUs (AMD EPYC, Intel Xeon)."]}